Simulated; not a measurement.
{"formula": "C14H14MnN4O4", "space_group": "Iba2", "property": "relaxed structure and formation energy", "method": {"name": "r²SCAN+rVV10", "program": "dft", "known_error": "On molecular and organic crystals with hydrogen in our tests, none with a Hubbard U, it put 14 formation energies 0.1 eV per atom below their measured enthalpies, and made volumes 5% too small, on average. Its competing phases and elements may have used any of our builds. Put on one zero, their energies agreed within 0.13 meV per atom in nine of ten, but about one magnetic run in fifty ended in another state."}, "notes": ["The hull is built from a list of measured and predicted phases of these elements, in the same method. Most of those were relaxed by a learned potential and then loosely by DFT, which in a few left the potential's cell as it was.", "In our tests the cohesive energies of 22 transition metals missed by 0.4 eV per atom on average, and a compound carries its elements' errors in proportion.", "The formation energy leaves out zero-point energy, which matters with so much hydrogen, and in our tests those of compounds rich in N–H bonds lay 0.06 to 0.19 eV per atom below their measured enthalpies.", "An organic compound can lie far above the hull and still keep, since its bonds change only over high barriers.", "The groups are judged by their atoms' distances, and leave out bonds to metals.", "A label such as C1 counts that element's sites, in the structure's order.", "The formation energy is relative to antiferromagnetic δ-Mn (lower in r²SCAN+rVV10 than its usual form), graphite, O₂ molecules, N₂ molecules and H₂ molecules.", "Our list of phases has no other structure of this formula, so none was compared.", "Without a U, the gap in r²SCAN+rVV10 of a compound with moments on an open d shell can be several times too narrow.", "r²SCAN+rVV10 can choose the wrong magnetic order, or give one to a crystal that really has none."], "structure": {"cell": {"a": 11.897, "b": 17.452, "c": 6.619}, "sites": [["Mn", "4a", 0, 0, -0.0039], ["C", "8c", 0.0407, 0.2778, 0.0338], ["C", "8c", 0.0566, 0.356, 0.032], ["C", "8c", 0.0961, 0.1465, 0.1162], ["C", "8c", 0.1214, 0.2285, 0.1164], ["C", "8c", 0.1543, 0.3883, 0.1158], ["C", "8c", 0.2206, 0.2601, 0.1937], ["C", "8c", 0.2371, 0.3386, 0.1936], ["O", "8c", 0.0199, 0.1196, 0.0045], ["O", "8c", 0.119, 0.0244, 0.2509], ["N", "8c", 0.1552, 0.0991, 0.2339], ["N", "8c", 0.1675, 0.4663, 0.1271], ["H", "8c", 0.0357, 0.2534, 0.4726], ["H", "8c", -0.0073, 0.3932, 0.9683], ["H", "8c", 0.1294, 0.503, 0.5173], ["H", "8c", 0.1974, 0.1194, 0.3558], ["H", "8c", 0.1848, 0.1375, 0.7507], ["H", "8c", 0.2127, 0.2765, 0.7501], ["H", "8c", 0.2461, 0.4853, 0.1645]], "relaxed_in": "r²SCAN+rVV10", "before_relaxation": {"source": "a measured one from the Crystallography Open Database", "space_group": "Iba2", "cell": {"a": 12.639, "b": 17.209, "c": 6.744}, "sites": [["Mn", "4a", 0, 0, 0], ["C", "8c", 0.0514, 0.2827, 0.0286], ["C", "8c", 0.0698, 0.3614, 0.0248], ["C", "8c", 0.094, 0.148, 0.1209], ["C", "8c", 0.1209, 0.2315, 0.1209], ["C", "8c", 0.1607, 0.392, 0.1131], ["C", "8c", 0.2126, 0.2618, 0.2045], ["C", "8c", 0.2325, 0.3409, 0.2009], ["O", "8c", 0.0235, 0.1222, 0.0077], ["O", "8c", 0.1114, 0.0232, 0.2537], ["N", "8c", 0.1447, 0.1003, 0.241], ["N", "8c", 0.1768, 0.4715, 0.1191], ["H", "8c", 0.0091, 0.2631, 0.4678], ["H", "8c", 0.0216, 0.3943, 0.9634], ["H", "8c", 0.1541, 0.4978, 0.5068], ["H", "8c", 0.1939, 0.1145, 0.3433], ["H", "8c", 0.2057, 0.1398, 0.7574], ["H", "8c", 0.2388, 0.2715, 0.7636], ["H", "8c", 0.2462, 0.488, 0.156]]}}, "values": {"formation_energy_eV_per_atom": -0.251, "energy_above_hull_meV_per_atom": 244, "cohesive_energy_eV_per_atom": 4.97, "band_gap_eV": 2.06, "gap_is_direct": true, "least_direct_gap_eV": 2.06, "density_g_per_cm3": 1.73, "volume_Å3_per_atom": 9.29, "magnetic_order": "antiferromagnetic", "kind_of_order_is_decided_in_this_method": true, "net_moment_μB_per_formula_unit": 0.0, "covalent_groups_of_non_metals_per_formula_unit": {"C7H7N2O2": 2}, "dimensions_of_bonding": 1, "is_polar": true, "nearest_neighbours_Å": {"N–H": 1.01, "C–H": 1.08, "C–O": 1.26, "C–N": 1.34, "C–C": 1.38, "O–N": 1.38, "Mn–O": 2.1}, "neighbours": {"Mn": "6 O (2 at 2.10, 2 at 2.20 and 2 at 2.24 Å)", "C1, C2, C6 and C7": "1 H at 1.08 to 1.09 Å and 2 C at 1.38 to 1.41 Å (C–C–C 121°)", "C3": "1 O at 1.26 Å, 1 N at 1.34 Å and 1 C at 1.46 Å", "C4": "3 C (2 at 1.40 and 1 at 1.46 Å)", "C5": "1 N at 1.37 Å and 2 C at 1.41 Å", "O1": "1 C at 1.26 Å and 1 Mn at 2.10 Å (C–O–Mn 118°)", "O2": "1 N at 1.38 Å and 2 Mn at 2.20 and 2.24 Å", "N1": "1 H at 1.01 Å, 1 C at 1.34 Å and 1 O at 1.38 Å (C–N–O 118°)", "N2": "2 H at 1.01 and 1.02 Å (114° apart) and 1 C at 1.37 Å", "H1, H2, H5 and H6": "1 C at 1.08 to 1.09 Å", "H3": "1 N at 1.01 Å, facing 1 N at 2.70 Å (N–H···N 138°)", "H4": "1 N at 1.01 Å, facing 1 N at 2.84 Å (N–H···N 127°, beyond van der Waals contact)", "H7": "1 N at 1.02 Å, facing 1 O at 1.84 Å (N–H···O 175°)"}, "shortest_distances_of_other_pairs_Å": {"Mn–Mn": 3.31}, "lowest_mixture_of_other_formulas": [{"formula": "C", "share_of_atoms": 0.356}, {"formula": "NH4CH2O2N", "space_group": "Ibam", "share_of_atoms": 0.248, "formation_energy_eV_per_atom": -0.731, "structure_is_from": "the Materials Project"}, {"formula": "NH3·H2O", "space_group": "Pbca", "share_of_atoms": 0.189, "formation_energy_eV_per_atom": -0.675}, {"formula": "NH3", "space_group": "P2_13", "share_of_atoms": 0.144, "formation_energy_eV_per_atom": -0.365, "structure_is_from": "the Materials Project"}, {"formula": "Mn3O4", "space_group": "I4_1/amd", "share_of_atoms": 0.063, "formation_energy_eV_per_atom": -2.125}], "energy_above_that_mixture_meV_per_atom": 244}, "measured": ["Measured at an unlisted temperature: a = 12.639 Å, b = 17.209 Å and c = 6.744 Å (Jiang et al., RSC Adv., 2016; COD 7226544). The relaxed volume is 6.3% smaller. In the measured cell, the relaxed fractional coordinates put every atom but H within 0.20 Å of its measured place, and every H within 0.38 Å. A measured place of H is often rough, above all where it was found with X-rays, which hardly see H and put it too near the atom that it is bonded to."], "notes_on_the_results": {"notes": ["DFT reaches this structure both by itself and after a learned potential has taken the relaxation's first steps. No distortion of lower symmetry was looked for, except any that an order of spins or orbitals brings, so the crystal may be unstable against one.", "Its volume ends 6% smaller than in the measured structure from which it began. The calculation leaves out thermal and zero-point expansion.", "Through its 6 O, Mn shares edges with 2 Mn. That count leaves out C and N.", "The strongest bonds, judged by their lengths, form chains, and the shortest contact between those is O–H at 1.84 Å. Between atoms other than H it is O–N at 2.86 Å.", "The band gap is direct, at a point near k = (0, 0, 0.5). The valence bands are as high at the zone-boundary point k = (0.5, 0, 0.5), to within 0.01 eV. Here k is in the reciprocal axes of the conventional cell."]}, "run_times": {"relaxation_and_ground_state": ["The learned potential PET-OMat, first guess at the structure, which DFT may not use (74 atoms): 21 s on 4 vCPUs (Intel Xeon).", "r²SCAN+rVV10 single point, 10 runs (spin-polarised): from 17 s (74 atoms, 16 k-points, light settings) to 48 s (74 atoms, 24 k-points) on 16 vCPUs (AMD EPYC), summing to 5.6 min.", "r²SCAN+rVV10 relaxation, 6 runs (74 atoms, spin-polarised): from 23 s (12 k-points, 2 steps) to 3.3 min (24 k-points, 17 steps) on 16 vCPUs (AMD EPYC), summing to 9.7 min.", "r²SCAN+rVV10 single point with band energies, 3 runs (74 atoms, 72 k-points, spin-polarised): from 2.2 min (bands at 44 k-points) to 3.0 min (bands at 63 k-points) on 16 vCPUs (AMD EPYC), summing to 7.4 min.", "Together these used 6.1 vCPU-hours."]}}